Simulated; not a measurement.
{"formula": "Ag2V4O11", "space_group": "C2/m", "property": "point defect", "of": {"defect": "Mo on V's site", "site": ["V", "4i", 0.1461, 0, 0.15]}, "method": {"name": "DD-RSH-CAM supercell at one k-point, with the atoms held where r²SCAN left them after a search in PBEsol, and corrected for its size", "program": "Our DFT code for the hybrid's energies, with VASP 6.6.1 for the search and the defect's orbitals, our DFT code for the band gap and the permittivities, and pydefect 0.10.1 for the correction", "known_error": "Seventeen donors' levels were 0.19 eV from measured ones on average, but the six deeper than 0.1 eV were 0.4 off and the worst 1.7. Those checks against measurement, and any on this hybrid's levels in the notes, took its energies from VASP, and weren't repeated with our DFT code's, which are used here."}, "notes": ["Only the nearest neighbours are listed, so longer bonds may be left out.", "The remaining notes are on the crystal's structure and ground state.", "r²SCAN puts Cu's and Ag's filled d levels too high, so such a compound's gap is typically 0.8 to 1.5 eV too narrow, and can close."], "caution": "Some of these results are doubtful; see the notes after them.", "structure": {"cell": {"a": 15.271, "b": 3.542, "c": 9.449, "beta": 127.24}, "sites": [["Ag", "4i", 0.1172, 0, 0.7261], ["V", "4i", 0.1461, 0, 0.15], ["V", "4i", 0.3663, 0, 0.5776], ["O", "2a", 0, 0, 0], ["O", "4i", 0.1652, 0, 0.4092], ["O", "4i", 0.1782, 0, 0.0172], ["O", "4i", 0.3187, 0, 0.3584], ["O", "4i", 0.3465, 0, 0.7819], ["O", "4i", 0.5005, 0, 0.3119]], "relaxed_in": "r²SCAN", "starting_structure": "a measured one from the Crystallography Open Database"}, "values": {"host_band_gap_eV": 2.82, "stable_charges": [1, 0], "further_charges_may_be_stable": true, "transition_levels": [{"charges": "+1/0", "above_valence_band_eV": 1.86, "below_conduction_band_eV": 0.96}]}, "ground_state": {"method": "r²SCAN", "program": "our DFT code", "energy_above_hull_meV_per_atom": 4, "magnetic_order": "none"}, "notes_on_the_results": {"notes": ["Charges from +2 to −1 were calculated, in a supercell of 102 atoms whose images lie 10.1 Å apart. There, at one mean-value k-point, away from Γ, VASP relaxed 14 defect structures with PBEsol, and then, with r²SCAN, the best at each charge that the defect held. A relaxation stops, often at its first step in the second functional, once it is predicted to gain under 4 meV more in the first or 8 meV in the second, and that gain is counted. One that runs out of steps may have up to 50 meV left. The size correction (after Kumagai and Oba) uses a static permittivity of 10 to 51 by axis. Of two sites it is on the one that is lowest at a charge of +1, by 0.28 eV in PBEsol. Its other charges were started only there, and on another site its levels may differ.", "VASP then ran DD-RSH-CAM on two of the defect's structures and on the perfect cell, with the atoms held. Those are the states that were stable in r²SCAN or might become so, with any other spin that lay lowest in PBEsol but that neither of the two could hold, and the hybrid hasn't tested any other charge. The valence-band top is the perfect cell's highest level, moved by r²SCAN's step from its k-point to the true top, and the gap of 2.8 eV is DD-RSH-CAM's by our DFT code. DD-RSH-CAM's share of exact exchange falls from 100% at short range to 16% at long range, which is the inverse of the crystal's electronic permittivity, and is half way between at 0.3 Å. Where a band edge is made of d levels whose shell isn't full, DD-RSH-CAM's gap can be far too wide: by 1 to 3 eV in the monoxides from MnO to NiO (Liu et al., 2020, J. Phys.: Condens. Matter 32, 015502). In our tests it is 0.7 eV too wide in TiO₂, whose shell is empty, and in LiCoO₂, whose cobalt has no moment, it is 6.5 eV where HSE06 gives 4.2. Our DFT code then ran each of VASP's DD-RSH-CAM supercells again, with its own PAW files, starting from VASP's spins, and sought no other spin. The hybrid's energies and forces, the potentials for its size corrections and the perfect cell's levels are all our DFT code's. VASP's runs give only the shapes and heights of the defect's orbitals, which decide whether a state counts, and the atoms' shares of the spin.", "As the Fermi level rises through the gap, the defect's charge goes from +1 to 0. (+1/0) lies 1.86 eV above the valence-band top and 0.96 eV below the conduction-band bottom. No negative state was found to be stable in the gap.", "Counting from the valence-band top, the study from r²SCAN's energies, in HSE06's gap of 1.9 eV, has (+1/0) shallow, about 0.027 eV from the conduction-band bottom by a hydrogen-like model. That study's figures are by VASP.", "At a charge of +1, it has 4 O at 1.70 to 1.90 Å, where V had 4 O at 1.60 to 1.86 Å. At a charge of 0, with one unpaired electron and 48% of the atoms' spin on one V, it has 4 O at 1.69 to 1.90 Å, where V had 4 O at 1.60 to 1.86 Å.", "At a charge of 0, DD-RSH-CAM leaves a force of 3.0 eV/Å, net of any in the perfect cell, on an atom, so that state might gain up to some tenths of an eV by relaxing.", "Where Mo has a partly filled d or f shell, its levels are less sure, since its structures and spins come from semilocal functionals, and a hybrid too can misplace such a shell. At a charge of −1 the extra electrons spread widely from each of the search's usual starting structures that settled in PBEsol, whose conduction band lies too low. So four distorted starting structures were relaxed again at a k-point where that band lies 0.12 eV higher. None gave a settled structure with those electrons localised in the gap. A DX centre isn't ruled out."]}, "run_times": {"this_property": ["Our DFT code, r²SCAN DFPT permittivity and Born charges with their ground state (17 atoms, 120 k-points, further k-points of its own for the field's response): 30 s on 16 vCPUs (AMD EPYC).", "Our DFT code, RPA@r²SCAN dielectric matrix at one q-point with its ground state (17 atoms, 3 k-points, 849 empty bands, 150 eV screening cutoff): 18 s on 16 vCPUs (AMD EPYC).", "Our DFT code, DD-RSH-CAM single point (17 atoms, 81 k-points): 2.1 min on 16 vCPUs (AMD EPYC).", "Our DFT code, DD-RSH-CAM's screened stand-in single point with band energies (17 atoms, 81 k-points, bands at 8 k-points): 4.7 min on 16 vCPUs (AMD EPYC).", "Our DFT code, r²SCAN single point (17 atoms, 48 k-points): 9 s on 4 vCPUs (AMD EPYC).", "Our DFT code, HSE06 single point with band energies (17 atoms, 81 k-points, bands at 8 k-points): 3.9 min on 16 vCPUs (AMD EPYC).", "Our DFT code, r²SCAN single point with band energies (17 atoms, 108 k-points, bands at 4 k-points): 21 s on 4 vCPUs (AMD EPYC).", "Our DFT code, r²SCAN DFPT Γ-point phonons, permittivity and Born charges with their ground state (17 atoms, 120 k-points, further k-points of its own for the field's response): 73 s on 16 vCPUs (AMD EPYC).", "pydefect, finite-size charge corrections, 15 runs: 2 to 5 s each on 4 vCPUs, summing to 46 s.", "Our DFT code, DD-RSH-CAM single point of a supercell, 3 runs (102 atoms, 1 k-point): from 12 min to 33 min (spin-polarised) on 4 vCPUs (Intel Xeon), summing to 59 min.", "Its runs, timed or not, include those on the perfect crystal, and the semilocal search for the defect's structures."]}}